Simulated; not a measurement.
{"formula": "Ba3BiSb2O9", "space_group": "P-3m1", "property": "orbital make-up of the electronic states", "method": {"name": "r²SCAN, with Löwdin's projections of the states", "program": "our DFT code", "known_error": "In our tests on 61 crystals, our DFT code and VASP agreed within 0.05 eV on a centre and 1 point on a share nine times in ten, but another choice of orbitals often changes a share by 10 to 60% of itself, and typically moves a centre by 0.1 eV, or by 0.3 for an early metal's d and 0.7 for a metal's p."}, "notes": ["Our DFT code projects the states on free atoms' orbitals, made orthogonal by Löwdin's method, and our own script averages over energy, so counts and shares are approximate.", "A shell's centre is the mean energy of the middle 80% of its filled states, over all its element's atoms, and its marks are the means around their 10% and 90% points. Its count includes its share of the bonds, so a formally empty shell has one too.", "What a shell has below the lowest energy that is counted, as in the 2s bands of N, O and F, is left out, so its count can be short.", "Energies are from the Fermi level, and states are counted down to −12 eV, or −17 for Ba 5p, Bi 6s and Sb 5s. A shell may have gaps between its marks, so its centre is a mean and needn't be a level. Weight in a distant band can pull a mark far out, and the centre too.", "Densities of states are of both spins, and are converged to about 5%, except beside narrow peaks and in dips. Those at the Fermi level are averaged over about 0.1 eV, so beside a steep edge they take in its tail.", "The rest of the states lies in shells that aren't named, such as most elements' outer s, or in no orbital, as between the atoms. Most metals' empty p shells aren't projected on, so their neighbours' counts and shares take in part of that weight.", "The empty d shell of Ba is projected on for the shares, and not for the counts.", "The d shell of Ba is wide enough to take in part of the neighbours' states, so its weight at the Fermi level can be too high.", "These states are calculated without spin–orbit coupling, which would split Ba 5p, Bi 6p and Sb 5p."], "caution": "The crystal's structure or ground state is in some doubt; see the notes after the results.", "values": {"filled_shells": {"Ba 5p": {"electrons_per_atom": 5.9, "centre_eV": -13.88, "lower_mark_eV": -14.1, "upper_mark_eV": -13.5}, "Bi 6s": {"electrons_per_atom": 1.7, "centre_eV": -9.84, "lower_mark_eV": -12.9, "upper_mark_eV": -2.6}, "Bi 6p": {"electrons_per_atom": 1.2, "centre_eV": -6.56, "lower_mark_eV": -8.9, "upper_mark_eV": -3.4}, "Sb 5s": {"electrons_per_atom": 0.9, "centre_eV": -9.01, "lower_mark_eV": -12.2, "upper_mark_eV": -0.6}, "Sb 5p": {"electrons_per_atom": 1.1, "centre_eV": -6.93, "lower_mark_eV": -8.7, "upper_mark_eV": -3.8}, "O 2p": {"electrons_per_atom": 5.1, "centre_eV": -4.72, "lower_mark_eV": -7.5, "upper_mark_eV": -3.5}}, "states_at_the_fermi_level_per_eV_per_atom": 0.19, "mean_states_per_eV_per_atom_in_ranges_from_the_fermi_level": {"−1.5 to 0 eV": 0.044, "−0.3 to 0 eV": 0.12, "0 to 0.3 eV": 0.15, "0 to 1.5 eV": 0.1}, "shares_at_the_fermi_level_percent": {"O 2p": 38, "Sb 5s": 30, "Bi 6p": 9, "Sb 5p": 8, "Bi 6s": 3, "Ba 5d": 1, "the rest": 12}, "states_at_the_fermi_level_per_eV_per_atom_of_its_element": {"Ba 5d": 0.009, "Bi 6s": 0.073, "Bi 6p": 0.26, "Sb 5s": 0.43, "Sb 5p": 0.12, "O 2p": 0.12}}, "structure": {"cell": {"a": 6.041, "c": 7.416}, "sites": [["Ba", "1a", 0, 0, 0], ["Ba", "2d", "1/3", "2/3", 0.3259], ["Bi", "1b", 0, 0, 0.5], ["Sb", "2d", "1/3", "2/3", 0.8378], ["O", "3e", 0.5, 0, 0], ["O", "6i", 0.1762, 0.8238, 0.6846]], "relaxed_in": "r²SCAN", "starting_structure": "a calculated one from the Alexandria database"}, "ground_state": {"method": "r²SCAN", "program": "our DFT code", "energy_above_hull_meV_per_atom": 66, "magnetic_order": "none"}, "notes_on_the_results": {"notes": ["Within 1.5 eV of the Fermi level the density of states, per eV and atom and averaged over about 0.1 eV, is highest (0.19) at the Fermi level. It stays above half of that from −0.18 to +0.28 eV. Within 1.5 eV of the Fermi level it is lowest (0.006) at the lower end of that range.", "The remaining notes are on the crystal's structure and ground state.", "The ground state's Fermi level lies about 1.7 eV above a gap of about 0.4 eV, with 1 electron between them for every 15 atoms.", "By the formula's charges, its Sb has a partly filled s shell, so in the real crystal those ions may split into two valences and open a gap. In our tests BaBiO₃, SrBiO₃ and BiO₂ were metals with one Bi site, but had gaps in lower forms with two."]}, "run_times": {"this_property": ["Our DFT code, r²SCAN single point with density of states, 2 runs (15 atoms, 245 k-points, 1,521-point k-mesh for the density of states): 27 to 31 s each on 16 vCPUs (Intel Xeon).", "Of these, the runs added for the analysis of the shells (methods run: r²SCAN) used 7.2 vCPU-minutes.", "Of these, the runs added for the analysis of the Fermi level (methods run: r²SCAN) used 8.3 vCPU-minutes.", "A calculation may also rest on runs that weren't added for it."]}}